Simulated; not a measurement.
{"series": "Guests making the same hops into vacancies of amorphous Ti₄₂C₁₇N₄₁, in which only the guest changes", "guest": "In", "host": "amorphous Ti₄₂C₁₇N₄₁", "what": "One In atom on a site of Ti, hopping into a vacancy of that site's element beside it. A real glass needn't diffuse by vacancies, which can close up, above all when it's warm.", "method": "Plane-wave PAW DFT in our DFT code, in neutral cells at the host's own lattice, with a Gaussian smearing of 0.1 eV and no vibrational terms. r²SCAN relaxed the atoms to about 0.025 eV/Å, and ran climbing-image elastic bands to 0.06, at the one k-point (¼, ¼, ¼) and without the program's default test that a top has only one unstable direction. Its energies are single points with a search for lower electronic states, on a shifted 2×2×2 mesh, with a smooth cutoff centred on 510 eV, and are extrapolated to no smearing. PBEsol and RPBE have the same structures, scaled to the host's volume in that functional, with no relaxation or search of their own, so a very low barrier can come out negative. They start from r²SCAN's state, or for a foreign guest from V to Ni afresh, with a moment on it.", "search": "The learned potential PET-MAD-S 1.6 tried 24 random vacancies, each with up to three of its nearest like atoms. 22 stayed open at both ends of a hop with a barrier, and each took its easiest such hop. r²SCAN ran 12 of them for the host's own atom, and these are among those that it confirmed. So they aren't a fair sample of all its sites, and probably favour that atom over a guest. A guest starts from that atom's band. The potential also relaxed three bowed paths for it, and r²SCAN ran the lowest that went another way, if that was about as low. Other neighbours' hops, and the vacancy's way back round the guest, weren't tried.", "definitions": "The substitution energy is that of exchanging a host atom for the guest, with both elements as reservoirs. It and the binding count from any lower state to which the host relaxed once its atom was put back (host_settled_by_eV). A vacancy's formation energy is against its own element too. The binding is positive where the guest makes the vacancy cheaper to form. The barrier is the path's top over its start. The activation over the host's own atom is the guest's barrier, less that atom's on the same hop and less the binding. An element's reference is its crystal, relaxed in each functional: body-centred tetragonal In; hexagonal close-packed Ti. A rate is (kT/h) exp(−barrier/kT), with that prefactor assumed, for a guest that is already at the start. It ignores the hop back, and so is no rate of diffusion. Neighbours lie within 0.45 Å of the sum of the two covalent radii. Charges and volumes are Bader's, and are null where the program warned of unstable basins at or beside the guest, and for Be, whose charges proved erratic. Moments are Hirshfeld's, and in a host that is otherwise no magnet a small one on the cell alone may be an artefact. atoms_near lists those within 3.6 Å of the guest, by their x, y and z from it in Å. band is at the one k-point, and gives each image's distance of the guest from its start in Å, and its energy in eV. Of the other bands, an unfinished one was usually stopped as too high, so its top is no saddle, and one to no well ends under 0.05 eV below its top. band's_warnings are the program's own codes. estimated_change_at_a_relaxed_volume_eV comes from the pressures and the bulk modulus, and isn't included in any value.", "lab_check": "This sort of host hasn't been checked. In metallic glasses, changes between guests in the main method's mean activation over the host's own atom missed those in measured activation energies of diffusion by 105% of their size.", "known_errors": "Sites differ, and one guest's barriers in one host scatter by a median 60% of their mean. A missed path leaves a barrier too high. Twice as many bowed paths from another seed moved 48 barriers by a mean of 0.000 eV (0.0% of their mean size). Going from the one k-point to the mesh moved 1309 barriers of voids and vacancies by a mean of 0.05 eV (5% of their mean size), and a 3×3×3 mesh then moved 16 voids' barriers by a mean of 0.02 eV (1% of their mean size). VASP's r²SCAN, on the same structures, differed from 23 barriers by a mean of 0.005 eV (0.5% of their mean size). The test of a top's order left 13 voids' barriers unchanged, 12 of them in metallic glasses. Three more, in trial cells of nitrides, gave no comparison, as the repeat found a lower start. No larger cell was tried.", "the_host": {"cells": "3 periodic cells with no surface, chosen from four or five for a low energy and no strong Bragg peak, though so small a cell can be partly ordered or demixed. Learned potentials quenched them from the melt (NEP89, under 1 GPa, at about 100 K/ps; PET-MAD-S 1.6 at about 800 K/ps), with springs to keep hot anions from pairing. The learned PET-MAD-S 1.6 annealed each briefly and kept whichever of 380 or more local disturbances, swaps of unlike atoms among them, lowered it, and r²SCAN relaxed it to about zero stress. Such a glass can still settle further, and a deposited film can be more porous, less pure or crystalline.", "atoms_in_a_cell": {"C": 20, "N": 50, "Ti": 50}, "in_r²SCAN_without_spin": {"density_g_cm3": 4.28, "one_cell's_rough_bulk_modulus_GPa": 150, "states_at_the_Fermi_level_per_eV_and_atom": 0.25, "mean_Bader_charges_e": {"C": -0.75, "N": -1.59, "Ti": 1.89}}}, "over_the_hops": {"on_Ti_sites": {"substitution_energy_eV": {"count": 4, "mean": {"r²SCAN": 5.07, "PBEsol": 5.14, "RPBE": 4.98}, "r²SCAN's_range": [4.63, 5.42], "r²SCAN's_standard_error": 0.17, "methods'_agreement_beyond_0.05_eV": {"on_each_member's_sign": {"agree": 4, "disagree": 0}, "on_each_pair's_order": {"agree": 6, "disagree": 0}}}, "binding_to_the_vacancy_eV": {"count": 3, "mean": {"r²SCAN": 0.47, "PBEsol": 0.37, "RPBE": 0.47}, "r²SCAN's_range": [0.19, 0.66], "r²SCAN's_standard_error": 0.15, "methods'_agreement_beyond_0.05_eV": {"on_each_member's_sign": {"agree": 3, "disagree": 0}, "on_each_pair's_order": {"agree": 2, "disagree": 1}}}, "barrier_eV": {"count": 3, "mean": {"r²SCAN": 0.46, "PBEsol": 0.41, "RPBE": 0.4}, "r²SCAN's_range": [0.26, 0.62], "r²SCAN's_standard_error": 0.11, "methods'_agreement_beyond_0.05_eV": {"on_each_member's_sign": {"agree": 3, "disagree": 0}, "on_each_pair's_order": {"agree": 2, "disagree": 1}}}, "activation_over_the_host's_own_atom_eV": {"count": 3, "mean": {"PBEsol": -1.51, "RPBE": -1.57}, "r²SCAN's_range": [-1.21], "r²SCAN's_standard_error": 0.22, "methods'_agreement_beyond_0.05_eV": {"on_each_member's_sign": {"agree": 3, "disagree": 0}, "on_each_pair's_order": {"agree": 3, "disagree": 0}}}}}, "hops": [{"hop": 1, "cell": 1, "between_sites_of": "Ti", "doubts": ["Some of these results are doubtful; see the notes after them."], "barrier_eV": {"r²SCAN": 0.62, "PBEsol": 0.58, "RPBE": 0.51}, "substitution_energy_eV": {"r²SCAN": 4.63, "PBEsol": 4.76, "RPBE": 4.6}, "binding_to_the_vacancy_eV": {"r²SCAN": 0.58, "PBEsol": 0.56, "RPBE": 0.53}, "activation_over_the_host's_own_atom_eV": {"r²SCAN": -1.66, "RPBE": -1.59}, "barrier_of_the_host's_own_atom_eV": {"r²SCAN": 1.7, "PBEsol": 1.65, "RPBE": 1.57}, "vacancy's_formation_energy_with_no_guest_eV": {"r²SCAN": 4.59, "PBEsol": 5.22, "RPBE": 3.99}, "log10_of_the_hop's_rate_per_s": {"100 °C": {"r²SCAN": 4.5, "PBEsol": 5.0, "RPBE": 6.0, "spread": 1.5}, "400 °C": {"r²SCAN": 8.5, "PBEsol": 8.8, "RPBE": 9.3, "spread": 0.8}}, "in_r²SCAN": {"with_no_vacancy": {"distance_from_the_site_Å": 0.1, "neighbours": {"C": {"count": 1, "shortest_Å": 2.33, "mean_Å": 2.33}, "N": {"count": 5, "shortest_Å": 2.18, "mean_Å": 2.29}, "Ti": {"count": 5, "shortest_Å": 2.63, "mean_Å": 2.87}}, "charge_e": 1.59, "volume_Å³": 13.0, "moment_μB": 0.0}, "at_the_start": {"neighbours": {"C": {"count": 1, "shortest_Å": 2.21, "mean_Å": 2.21}, "N": {"count": 4, "shortest_Å": 2.14, "mean_Å": 2.31}, "Ti": {"count": 6, "shortest_Å": 2.83, "mean_Å": 3.17}}, "charge_e": 1.6, "volume_Å³": 13.9, "moment_μB": 0.0, "atoms_near": "N -1.21 1.20 1.29; N 2.09 0.38 0.35; C -0.20 -1.50 1.60; N 0.55 0.36 -2.36; N -2.10 0.46 -1.25; Ti -1.09 -0.55 -2.55; N -0.89 -2.32 -1.38; Ti -0.05 -2.97 0.41; Ti -2.79 1.55 0.17; Ti 2.27 2.18 0.54; N 0.83 2.98 -0.88; Ti 3.17 -1.12 0.08; Ti -0.70 3.02 1.45; N 2.01 -2.79 -0.03"}, "at_the_top": {"neighbours": {"C": {"count": 1, "shortest_Å": 2.04, "mean_Å": 2.04}, "N": {"count": 2, "shortest_Å": 2.04, "mean_Å": 2.05}, "Ti": {"count": 5, "shortest_Å": 2.89, "mean_Å": 3.18}}, "charge_e": 1.52, "volume_Å³": 16.0, "moment_μB": 0.0}, "moving_most_across_the_top": "the guest", "jump_Å": 2.26, "neighbours_left_behind": 5, "other_atoms_that_moved_over_1_Å": [], "band": [[0.0, 0.0], [0.3, 0.22], [1.2, 0.63], [1.9, 0.35], [2.2, 0.24], [2.2, 0.44], [2.3, 0.58]], "band's_warnings": ["neb_end_point"], "moved_with_spin": false, "rise_in_the_cell's_pressure_from_start_to_top_GPa": 0.67, "estimated_change_at_a_relaxed_volume_eV": {"barrier": -0.09}}, "notes_on_the_results": {"doubts": ["At the start, a host atom lies over 1 Å from its place in the hop of the host's own atom."]}}, {"hop": 2, "cell": 2, "between_sites_of": "Ti", "doubts": ["Some of these results are doubtful; see the notes after them."], "barrier_eV": {"r²SCAN": 0.5, "PBEsol": 0.48, "RPBE": 0.3}, "end_over_start_eV": {"r²SCAN": 0.5, "PBEsol": 0.35, "RPBE": 0.31}, "substitution_energy_eV": {"PBEsol": 5.09, "RPBE": 5.01}, "binding_to_the_vacancy_eV": {"r²SCAN": 0.66, "PBEsol": 0.46, "RPBE": 0.69}, "activation_over_the_host's_own_atom_eV": {"PBEsol": -1.82, "RPBE": -2.07}, "barrier_of_the_host's_own_atom_eV": {"PBEsol": 1.84, "RPBE": 1.67}, "vacancy's_formation_energy_with_no_guest_eV": {"r²SCAN": 3.32, "PBEsol": 3.8, "RPBE": 2.87}, "log10_of_the_hop's_rate_per_s": {"100 °C": {"r²SCAN": 6.1, "PBEsol": 6.4, "RPBE": 8.9, "spread": 2.8}, "400 °C": {"r²SCAN": 9.4, "PBEsol": 9.5, "RPBE": 10.9, "spread": 1.5}}, "in_r²SCAN": {"with_no_vacancy": {"distance_from_the_site_Å": 0.2, "neighbours": {"C": {"count": 1, "shortest_Å": 2.21, "mean_Å": 2.21}, "N": {"count": 4, "shortest_Å": 2.11, "mean_Å": 2.17}, "Ti": {"count": 7, "shortest_Å": 2.87, "mean_Å": 3.09}}, "charge_e": 1.61, "volume_Å³": 12.1, "moment_μB": 0.0, "cell's_moment_μB": 0.4}, "at_the_start": {"neighbours": {"C": {"count": 1, "shortest_Å": 2.24, "mean_Å": 2.24}, "N": {"count": 4, "shortest_Å": 2.11, "mean_Å": 2.2}, "Ti": {"count": 6, "shortest_Å": 2.94, "mean_Å": 3.13}}, "charge_e": 1.67, "volume_Å³": 12.7, "moment_μB": 0.0, "cell's_moment_μB": 0.8}, "at_the_top": {"neighbours": {"N": {"count": 5, "shortest_Å": 2.19, "mean_Å": 2.26}, "Ti": {"count": 5, "shortest_Å": 2.89, "mean_Å": 3.08}}, "charge_e": 1.68, "volume_Å³": 12.8, "moment_μB": 0.0, "cell's_moment_μB": 0.4}, "moving_most_across_the_top": "the guest", "at_the_end": {"neighbours": {"N": {"count": 6, "shortest_Å": 2.19, "mean_Å": 2.31}, "Ti": {"count": 5, "shortest_Å": 2.88, "mean_Å": 3.06}}, "charge_e": 1.69, "volume_Å³": 12.8, "moment_μB": 0.0, "cell's_moment_μB": 0.5}, "jump_Å": 1.89, "neighbours_left_behind": 7, "other_atoms_that_moved_over_1_Å": [], "band": [[0.0, 0.0], [0.2, 0.12], [0.3, 0.17], [0.4, 0.15], [0.5, 0.21], [0.6, 0.2], [0.8, 0.31], [1.4, 0.35], [1.8, 0.44], [1.9, 0.42], [1.9, 0.41]], "moved_with_spin": false, "rise_in_the_cell's_pressure_from_start_to_top_GPa": 0.97, "estimated_change_at_a_relaxed_volume_eV": {"barrier": -0.11}}, "notes_on_the_results": {"doubts": ["The end lies under 0.05 eV below the top, on the band or in the single points, so the guest may fall straight back."]}}, {"hop": 3, "cell": 2, "between_sites_of": "Ti", "no_barrier": "From both sites the guest relaxed to within 1 Å of one place, so it makes no hop between them.", "no_binding": "The guest's places with and without the vacancy are 1.2 Å apart, so the difference between two sites might count as binding.", "doubts": ["At the start, the guest lies over 1 Å from its place in the hop of the host's own atom."], "substitution_energy_eV": {"r²SCAN": 5.2, "PBEsol": 5.27, "RPBE": 5.06}, "barrier_of_the_host's_own_atom_eV": {"r²SCAN": 0.81, "PBEsol": 0.87, "RPBE": 0.83}, "vacancy's_formation_energy_with_no_guest_eV": {"r²SCAN": 4.2, "PBEsol": 4.57, "RPBE": 3.5}, "in_r²SCAN": {"with_no_vacancy": {"distance_from_the_site_Å": 0.3, "neighbours": {"C": {"count": 1, "shortest_Å": 2.33, "mean_Å": 2.33}, "N": {"count": 4, "shortest_Å": 2.12, "mean_Å": 2.32}, "Ti": {"count": 9, "shortest_Å": 2.73, "mean_Å": 2.99}}, "charge_e": 1.18, "volume_Å³": 13.6, "moment_μB": 0.0}, "at_the_start": {"neighbours": {"C": {"count": 1, "shortest_Å": 2.35, "mean_Å": 2.35}, "N": {"count": 3, "shortest_Å": 2.17, "mean_Å": 2.26}, "Ti": {"count": 6, "shortest_Å": 2.81, "mean_Å": 3.02}}, "charge_e": 0.99, "volume_Å³": 17.1, "moment_μB": 0.0, "atoms_near": "N 0.19 1.46 1.60; N -2.05 0.96 -0.17; N 0.28 -1.46 1.79; C 1.39 -1.34 -1.33; Ti 0.89 0.13 -2.66; N 1.96 -2.01 -0.48; Ti -0.87 0.07 2.72; Ti -1.41 2.46 1.12; Ti -2.04 0.61 -2.19; Ti 0.02 -3.03 0.38; N -1.89 -2.19 1.00; Ti 2.01 2.18 1.44; N -2.54 -1.37 -1.64; N -0.35 1.86 -2.73; C -2.30 -1.34 2.00; N 3.25 1.03 0.43; Ti -3.36 0.30 1.04; Ti 0.93 2.96 -1.78"}}}, {"hop": 4, "cell": 3, "between_sites_of": "Ti", "barrier_eV": {"r²SCAN": 0.26, "PBEsol": 0.15, "RPBE": 0.38}, "end_over_start_eV": {"r²SCAN": -0.5, "PBEsol": -0.72, "RPBE": -0.37}, "substitution_energy_eV": {"r²SCAN": 5.42, "PBEsol": 5.44, "RPBE": 5.25}, "binding_to_the_vacancy_eV": {"r²SCAN": 0.19, "PBEsol": 0.1, "RPBE": 0.18}, "activation_over_the_host's_own_atom_eV": {"r²SCAN": -1.21, "PBEsol": -1.1, "RPBE": -1.04}, "barrier_of_the_host's_own_atom_eV": {"r²SCAN": 1.29, "PBEsol": 1.15, "RPBE": 1.25}, "vacancy's_formation_energy_with_no_guest_eV": {"r²SCAN": 3.02, "PBEsol": 3.43, "RPBE": 2.49}, "log10_of_the_hop's_rate_per_s": {"100 °C": {"r²SCAN": 9.3, "PBEsol": 10.9, "RPBE": 7.7, "spread": 3.2}, "400 °C": {"r²SCAN": 11.2, "PBEsol": 12.0, "RPBE": 10.3, "spread": 1.7}}, "in_r²SCAN": {"with_no_vacancy": {"distance_from_the_site_Å": 0.5, "neighbours": {"C": {"count": 2, "shortest_Å": 2.11, "mean_Å": 2.18}, "N": {"count": 4, "shortest_Å": 2.02, "mean_Å": 2.31}, "Ti": {"count": 7, "shortest_Å": 2.84, "mean_Å": 3.09}}, "charge_e": 1.46, "volume_Å³": 13.1, "moment_μB": 0.0, "cell's_moment_μB": 0.6}, "at_the_start": {"neighbours": {"C": {"count": 2, "shortest_Å": 2.14, "mean_Å": 2.19}, "N": {"count": 4, "shortest_Å": 2.05, "mean_Å": 2.28}, "Ti": {"count": 5, "shortest_Å": 2.86, "mean_Å": 3.02}}, "charge_e": 1.55, "volume_Å³": 13.4, "moment_μB": 0.0, "cell's_moment_μB": 0.4}, "at_the_top": {"neighbours": {"C": {"count": 3, "shortest_Å": 2.17, "mean_Å": 2.3}, "N": {"count": 3, "shortest_Å": 2.0, "mean_Å": 2.13}, "Ti": {"count": 4, "shortest_Å": 2.87, "mean_Å": 3.03}}, "charge_e": 1.65, "volume_Å³": 13.4, "moment_μB": 0.0, "atoms_near": "N 0.74 1.80 -0.43; N -1.94 0.85 0.27; C -1.08 -1.88 0.13; N 1.71 -0.94 1.10; C -1.03 -1.60 -1.30; C 1.01 -0.47 2.14; Ti -1.16 2.61 -0.30; Ti 0.75 -2.78 0.50; Ti -2.93 -0.89 -0.18; N 0.19 2.40 2.16; Ti 1.88 2.43 1.11; N 2.21 -1.71 -1.76; Ti 3.17 -1.45 -0.11; Ti -1.54 -0.78 -3.07"}, "moving_most_across_the_top": "the guest", "at_the_end": {"neighbours": {"C": {"count": 1, "shortest_Å": 2.37, "mean_Å": 2.37}, "N": {"count": 4, "shortest_Å": 2.0, "mean_Å": 2.19}, "Ti": {"count": 8, "shortest_Å": 2.81, "mean_Å": 3.15}}, "charge_e": 1.54, "volume_Å³": 13.3, "moment_μB": 0.0}, "jump_Å": 2.87, "neighbours_left_behind": 8, "other_atoms_that_moved_over_1_Å": [], "band": [[0.0, 0.0], [0.1, 0.06], [0.6, 0.2], [0.9, 0.25], [1.6, 0.1], [2.3, -0.29], [2.7, -0.55], [2.7, -0.49], [2.7, -0.47], [2.8, -0.48], [2.9, -0.47]], "band's_warnings": ["neb_end_point"], "moved_with_spin": false, "rise_in_the_cell's_pressure_from_start_to_top_GPa": -1.01, "estimated_change_at_a_relaxed_volume_eV": {"barrier": 0.1}}}], "run_times": ["r²SCAN relaxations and elastic bands in our DFT code, for a hop into a vacancy, 4 runs (119 atoms): 29 to 48 s each on one H200.", "searches for lower electronic states, and single points in r²SCAN, PBEsol and RPBE, in our DFT code, 7 runs (119 to 120 atoms): 31 to 98 s each on one H200.", "a search for paths on the learned potential PET-MAD-S 1.6, 4 runs (119 atoms): 573 to 726 s each on 4 vCPUs (AMD EPYC).", "r²SCAN relaxations and elastic bands in our DFT code, for a hop into a vacancy, 4 runs (119 atoms): 357 to 1,826 s each on 16 vCPUs (AMD EPYC 9755, Intel Xeon).", "searches for lower electronic states, and single points in r²SCAN, PBEsol and RPBE, in our DFT code, 8 runs (119 to 120 atoms): 932 to 6,163 s each on 16 vCPUs (AMD EPYC 9755, Intel Xeon).", "r²SCAN relaxations in our DFT code, of a guest on the host's site, 4 runs (120 atoms): 396 to 451 s each on 8 vCPUs (Intel Xeon).", "r²SCAN relaxation of an element's crystal in our DFT code, 2 runs (1 to 2 atoms): 12 to 19 s each on 8 vCPUs (AMD EPYC).", "PBEsol relaxation of an element's crystal in our DFT code, 2 runs (1 to 2 atoms): 8 to 16 s each on 8 vCPUs (AMD EPYC).", "RPBE relaxation of an element's crystal in our DFT code, 2 runs (1 to 2 atoms): 8 to 20 s each on 8 vCPUs (AMD EPYC)."]}